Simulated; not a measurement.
{"formula": "C8H9NO9Zn", "space_group": "P-1", "property": "band gap", "method": {"name": "HSE06, without phonons or spin–orbit coupling, but for the values that name the coupling", "program": "dft", "known_error": "In our tests on 150 semiconductors to which it gave 1 to 4 eV, HSE06 missed the measured gap by 0.3 eV on average, and was up to about 1 eV too narrow in ionic ones."}, "notes": ["Coordinates of k are in the reciprocal axes of the conventional cell."], "structure": {"cell": {"a": 6.878, "b": 7.21, "c": 10.612, "alpha": 97.47, "beta": 91.79, "gamma": 100.31}, "sites": [["N", "2i", 0.158, 0.139, 0.0931], ["H", "2i", 0.029, 0.4887, 0.3384], ["H", "2i", 0.0942, 0.1369, 0.44], ["H", "2i", 0.135, 0.3389, 0.5263], ["H", "2i", 0.1934, 0.9452, 0.2744], ["H", "2i", 0.1818, 0.513, 0.1004], ["H", "2i", 0.2501, 0.4726, 0.3171], ["H", "2i", 0.2738, 0.005, 0.8679], ["H", "2i", 0.2862, 0.6993, 0.925], ["H", "2i", 0.3509, 0.0999, 0.3542], ["Zn", "2i", 0.2645, 0.7789, 0.4863], ["C", "2i", 0.2239, 0.4448, 0.011], ["C", "2i", 0.2242, 0.2502, 0.993], ["C", "2i", 0.2773, 0.1566, 0.8807], ["C", "2i", 0.2821, 0.547, 0.9125], ["C", "2i", 0.3279, 0.2589, 0.7807], ["C", "2i", 0.3324, 0.4556, 0.797], ["C", "2i", 0.3752, 0.1539, 0.6574], ["C", "2i", 0.3862, 0.5759, 0.693], ["O", "2i", 0.0351, 0.2262, 0.4975], ["O", "2i", 0.055, 0.2035, 0.1732], ["O", "2i", 0.16, 0.5633, 0.3308], ["O", "2i", 0.2055, 0.9809, 0.0917], ["O", "2i", 0.244, 0.9915, 0.3614], ["O", "2i", 0.2475, 0.5754, 0.6107], ["O", "2i", 0.3218, 0.9763, 0.6428], ["O", "2i", 0.4449, 0.3251, 0.2995], ["O", "2i", 0.4646, 0.251, 0.5789]], "relaxed_in": "r²SCAN+rVV10", "starting_structure": "a measured one from the Crystallography Open Database"}, "values": {"band_gap_eV": 3.68, "gap_type": "indirect, but nearly direct", "valence_top_at": "zone-boundary point k = (0, 0, 0.5)", "conduction_bottom_at": "Γ", "least_direct_gap_eV": 3.7, "least_direct_gap_at": "zone-boundary point k = (0, 0, 0.5)", "band_gap_with_spin_orbit_eV": 3.68}, "ground_state": {"method": "r²SCAN+rVV10", "program": "dft", "energy_above_hull_meV_per_atom": 247, "band_gap_eV": 2.62, "magnetic_order": "none"}, "notes_on_the_results": {"notes": ["At their nearest, the two edges' k-points lie 0.30 Å⁻¹ apart.", "Spin–orbit coupling doesn't change the gap in r²SCAN on this structure, and so is taken not to change HSE06's.", "The remaining notes are on the crystal's structure and ground state.", "Its volume ends 6% smaller than in the measured structure from which it began. The calculation leaves out thermal and zero-point expansion."]}, "run_times": {"this_property": ["HSE06 single point with band energies (56 atoms, 24 k-points, bands at 5 k-points): 47 s on 32 vCPUs (AMD EPYC).", "r²SCAN single point, 2 runs (56 atoms): 13 s (24 k-points) and 35 s (80 k-points) on 16 vCPUs (AMD EPYC).", "r²SCAN single point with band energies, 3 runs (56 atoms, 24 k-points): from 14 s (bands at 22 k-points) to 40 s (bands at 107 k-points) on 16 vCPUs (AMD EPYC), summing to 71 s.", "r²SCAN+SOC single point with band energies (56 atoms, 24 k-points, with a search for the band edges over many further k-points): 35 s on 16 vCPUs (AMD EPYC).", "Together these used 66 vCPU-minutes.", "Of these, the runs added for a study of the band edges with spin–orbit coupling (methods run: r²SCAN, r²SCAN+SOC) used 41 vCPU-minutes.", "A calculation may also rest on runs that weren't added for it."]}}